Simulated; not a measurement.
{"formula": "Ge3N4", "space_group": "Fd-3m", "property": "relaxed structure and ground state", "method": {"name": "optB86b-vdW", "program": "VASP 6.6.1", "in_general": "The crystal is relaxed with density functional theory in VASP, a plane-wave PAW code, using optB86b-vdW, a nonlocal van der Waals functional, with spin. DFT starts from a learned potential's guess (PET-MAD or PET-OMat) where that lies near the starting structure, and from the starting structure too where the guess goes far. A few collinear magnetic orders are tried wherever a moment survives, and the relaxation keeps the starting symmetry unless such an order lowers it. All this is at 0 K, for perfectly ordered crystals, without zero-point energy, spin–orbit coupling or a Hubbard U. VASP gives the energies, forces and stresses, and our own optimiser moves the atoms and the cell, with the stress corrected for the finite cutoff."}, "values": {"volume_Å3_per_atom": 10.1, "density_g_per_cm3": 6.43, "formation_energy_eV_per_atom": -0.102, "band_gap_eV": 2.07, "least_direct_gap_eV": 2.09, "magnetic_order": "none"}, "structure": {"origin_choice": 2, "cell": {"a": 8.27}, "sites": [["Ge", "8a", 0.125, 0.125, 0.125], ["Ge", "16d", 0.5, 0.5, 0.5], ["N", "32e", 0.2582, 0.2582, 0.2582]], "relaxed_in": "optB86b-vdW", "starting_structure": "a calculated one from the Materials Project", "before_relaxation": {"space_group": "Fd-3m", "origin_choice": 2, "cell": {"a": 8.312}, "sites": [["Ge", "8a", 0.125, 0.125, 0.125], ["Ge", "16d", 0.5, 0.5, 0.5], ["N", "32e", 0.2582, 0.2582, 0.2582]]}}, "notes_on_the_results": {"notes": ["Relaxed Ge₃N₄: space group Fd-3m, 14 atoms in the primitive cell, 10.10 Å³ per atom, 6.43 g/cm³", "Neighbours: Ge1 has 4 N at 1.91 Å [GeN₄ tetrahedron]. Ge2 has 6 N at 2.00 Å [GeN₆ octahedron, angles 86 to 94°]. N has 4 Ge (1 at 1.91 and 3 at 2.00 Å). The shortest Ge–Ge distance is 2.92 Å.", "Formation energy: −0.102 eV per atom, from Ge (space group Fd-3m) and N₂ molecules.", "Magnetism: no moments survive from a start with parallel spins.", "Band gap (optB86b-vdW): 2.07 eV, indirect, from a point near k = (0.56, 0.56, 0) to Γ. The least direct gap is 2.09 eV, at Γ. Here k is in the reciprocal axes of the conventional cell."]}, "run_times": {"this_calculation": ["VASP, optB86b-vdW single point, 2 runs (14 atoms): 36 s (4×4×4 k-mesh, spin-polarised, light settings) and 48 s (5×5×5 k-mesh) on 16 vCPUs (AMD EPYC).", "The learned potential PET-OMat, finite-difference Hessian to precondition DFT's relaxation (14 atoms): 9 s on 4 vCPUs (AMD EPYC).", "VASP, optB86b-vdW relaxation (14 atoms, 4×4×4 k-mesh, 3 steps): 1.7 min on 16 vCPUs (Intel Xeon).", "VASP, optB86b-vdW single point with band energies (14 atoms, 4×4×4 k-mesh, bands at 41 k-points): 90 s on 16 vCPUs (AMD EPYC).", "Together these used 74 vCPU-minutes."]}}